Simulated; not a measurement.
{"formula": "Ag3PO4", "space_group": "P-43n", "property": "relaxed structure and ground state", "method": {"name": "r²SCANh", "program": "dft", "in_general": "The crystal is relaxed with density functional theory in a plane-wave PAW code, using r²SCANh, a hybrid of r²SCAN with a tenth of exact exchange, with spin. DFT starts from a learned potential's guess (PET-MAD or PET-OMat) where that lies near the starting structure, and from the starting structure too where the guess goes far. A few collinear magnetic orders are tried wherever a moment survives, and the relaxation keeps the starting symmetry unless such an order lowers it. All this is at 0 K, for perfectly ordered crystals, without zero-point energy, spin–orbit coupling, a Hubbard U or long-range dispersion forces. Here r²SCAN relaxes each crystal first and searches its magnetic orders. r²SCANh then relaxes it again on a coarser k-mesh, and its energy is corrected to the usual mesh by the change that r²SCAN shows between the two. That leaves an error of about 2 meV per atom in an insulator, and up to 20 in a metal. Where both functionals give a crystal no moments and a gap of over 0.15 eV, and r²SCAN shows that the coarser mesh displaces its structure, that is corrected in the same way."}, "structure": {"cell": {"a": 6.014}, "sites": [["Ag", "6c", 0.25, 0.5, 0], ["P", "2a", 0, 0, 0], ["O", "8e", 0.1484, 0.1484, 0.1484]], "relaxed_in": "r²SCANh", "starting_structure": "a measured one from the Crystallography Open Database", "before_relaxation": {"space_group": "P-43n", "cell": {"a": 6.026}, "sites": [["Ag", "6c", 0.25, 0.5, 0], ["P", "2a", 0, 0, 0], ["O", "8e", 0.1486, 0.1486, 0.1486]]}}, "values": {"volume_Å3_per_atom": 13.59, "density_g_per_cm3": 6.39, "formation_energy_eV_per_atom": -1.254, "band_gap_eV": 1.47, "least_direct_gap_eV": 1.6, "magnetic_order": "none"}, "measured": ["Measured at an unlisted temperature: a = 6.026 Å (Masse et al., Zeitschrift für Kristallographie 144, 76, 1976; COD 1007043). The relaxed volume is 0.6% smaller. In the measured cell, the relaxed fractional coordinates put every atom within 0.01 Å of its measured place."], "notes_on_the_results": {"notes": ["Relaxed Ag₃PO₄: space group P-43n, 16 atoms in the primitive cell, 13.59 Å³ per atom, 6.39 g/cm³", "Neighbours: Ag has 4 O at 2.38 Å and 2 Ag at 3.01 Å [AgO₄, with angles of 94 and 150°]. P has 4 O at 1.55 Å. O has 1 P at 1.55 Å and 3 Ag at 2.38 Å.", "Formation energy: −1.254 eV per atom, from fcc Ag (space group Fm-3m), black P (space group Cmce; measured enthalpies usually start from red P or else from white P, which lies higher) and O₂ molecules.", "Magnetism: no moments. No lower state with moments came from a search in r²SCAN, or from a start with high spins in r²SCANh.", "r²SCAN had relaxed the crystal to 13.63 Å³ per atom.", "Band gap (r²SCANh): 1.47 eV, indirect, from M to Γ. The least direct gap is 1.60 eV, at Γ. On this structure r²SCAN's gap is 0.61 eV, and its least direct gap is 0.73 eV."]}, "run_times": {"this_calculation": ["r²SCAN single point, 6 runs (16 atoms): from 6 s (54 k-points) to 43 s (256 k-points) on 4 vCPUs, summing to 1.9 min.", "r²SCAN relaxation (16 atoms, 5×5×5 k-mesh, 6 steps): 10 s on 4 vCPUs (AMD EPYC 9R45).", "r²SCANh single point, 3 runs (16 atoms): from 28 s (54 k-points) to 68 s (54 k-points, spin-polarised) on 16 vCPUs (Intel Xeon), summing to 2.5 min.", "r²SCANh single point, 2 runs (16 atoms, 54 k-points): 37 s and 78 s (spin-polarised) on 16 vCPUs (Intel Xeon).", "PBEsol+U single point (16 atoms, 3×3×3 k-mesh, spin-polarised): 5 s on 4 vCPUs (Intel Xeon 6975P-C).", "r²SCANh relaxation (16 atoms, 54 k-points, 5 steps): 27 s on 16 vCPUs (AMD EPYC 9R05).", "r²SCAN single point with band energies, 3 runs (16 atoms, 5×5×5 k-mesh): from 8 s (bands at 6 k-points) to 22 s (bands at 36 k-points) on 4 vCPUs, summing to 43 s.", "r²SCANh single point with band energies (16 atoms, 5×5×5 k-mesh, bands at 1 k-point): 65 s on 16 vCPUs (Intel Xeon).", "Together these used 1.8 vCPU-hours."]}}